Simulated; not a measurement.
{"formula": "WS2", "space_group": "P-6m2", "property": "effective masses", "method": {"name": "r²SCAN+rVV10 without spin–orbit coupling or phonons, as the bare bands' conductivity masses, averaged over each edge's carriers at 300 K", "program": "The DFT code and BoltzTraP2 26.3.1", "known_error": "In our tests against HSE06 with spin–orbit coupling, r²SCAN's mean masses were 8% off for the electrons of 12 semiconductors and 13% off for the holes of nine, which were mostly too light."}, "notes": ["A carrier's mass is the harmonic mean over directions.", "The distance to the next band is the least at one k-point, among the states within 0.1 eV of the edge.", "Spin–orbit coupling on its heavy atoms can change the masses markedly.", "Coordinates of k are in the reciprocal axes of the conventional cell.", "The remaining notes are on the crystal's structure and ground state.", "The gap in r²SCAN+rVV10 is typically 20 to 30% too narrow, by our tests."], "structure": {"cell": {"a": 3.169, "c": 19.319}, "sites": [["W", "1a", 0, 0, 0], ["W", "2h", "1/3", "2/3", 0.3233], ["S", "2g", 0, 0, 0.2424], ["S", "2g", 0, 0, 0.4042], ["S", "2h", "1/3", "2/3", 0.0809]], "relaxed_in": "r²SCAN+rVV10", "starting_structure": "a calculated one from the Alexandria database"}, "values": {"electron_mass_mₑ": 0.61, "electron_masses_by_direction_mₑ": {"in the ab plane": 0.6, "along c": 0.62}, "electron_density_of_states_mass_mₑ": 1.9, "effective_density_of_conduction_states_at_300_K_per_cm3": 6.8e+19, "conduction_bottom_at": "near k = (0.17, 0.17, 0)", "distance_to_the_next_conduction_band_eV": 0.21, "hole_mass_mₑ": 0.79, "hole_masses_by_direction_mₑ": {"in the ab plane": 0.71, "along c": 0.99}, "hole_density_of_states_mass_mₑ": 0.75, "effective_density_of_valence_states_at_300_K_per_cm3": 1.6e+19, "valence_top_at": "A", "distance_to_the_next_valence_band_eV": 0.14}, "measured": ["Measured on WS2 (single layer, P63/mmc): hole mass 0.4 m_e (monolayer, film, 110 K, ARPES).", "Measured on WS2 (single-layer 2H, P63/mmc): hole mass 0.45 m_e (monolayer, doped, 85 K, ARPES).", "Measured on WS2 (single layer, P63/mmc): hole mass 0.39 m_e (monolayer, film, 300 K, parabolic fit of ARPES bands)."], "ground_state": {"method": "r²SCAN+rVV10", "program": "dft", "energy_above_hull_meV_per_atom": 8, "magnetic_order": "none"}, "notes_on_the_results": {"notes": ["The remaining notes are on the crystal's structure and ground state.", "The crystal lies 8 meV per atom above another structure of this formula, a measured one (COD 9012191) in space group P6_3/mmc."]}, "run_times": {"this_property": ["r²SCAN+rVV10 single point with band energies, 2 runs (9 atoms, 98 k-points): 7 s (bands at 1 k-point) and 9 s (bands at 42 k-points) on 4 vCPUs (AMD EPYC).", "r²SCAN+rVV10 single point with band energies, 4 runs (9 atoms, 98 k-points): from 8 s (bands at 147 k-points) to 12 s (bands at 320 k-points) on 16 vCPUs (AMD EPYC), summing to 38 s.", "BoltzTraP2, band interpolation and Boltzmann transport (9 atoms, 5 bands, 276 irreducible k-points): 6 s on 4 vCPUs (Intel Xeon).", "Together these used 12 vCPU-minutes."]}}